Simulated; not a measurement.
{"formula": "CdIn2Se4", "space_group": "P-42m", "property": "orbital make-up of the electronic states", "method": {"name": "r²SCAN+rVV10, with Löwdin's projections of the states", "program": "our DFT code", "known_error": "In our tests on 61 crystals, our DFT code and VASP agreed within 0.05 eV on a centre and 1 point on a share nine times in ten, but another choice of orbitals often changes a share by 10 to 60% of itself, and typically moves a centre by 0.1 eV, or by 0.3 for an early metal's d and 0.7 for a metal's p."}, "notes": ["Our DFT code projects the states on free atoms' orbitals, made orthogonal by Löwdin's method, and our own script averages over energy, so counts and shares are approximate.", "A shell's centre is the mean energy of the middle 80% of its filled states, over all its element's atoms, and its marks are the means around their 10% and 90% points. Its count includes its share of the bonds, so a formally empty shell has one too.", "In our tests against measurement (in arXiv:1505.05245 and arXiv:2007.11150), r²SCAN put the d states of Zn and Cd 1.6 to 3.2 eV too high.", "Energies are from the valence-band top, and states are counted down to −17 eV. A shell may have gaps between its marks, so its centre is a mean and needn't be a level. Weight in a distant band can pull a mark far out, and the centre too.", "The shares of the highest filled and the lowest empty state are means over any states that are degenerate with them. Those within 0.3 eV can differ, since a flatter band nearby can outweigh that state.", "The rest of the states lies in shells that aren't named, such as most elements' outer s, or in no orbital, as between the atoms. Most metals' empty p shells aren't projected on, so their neighbours' counts and shares take in part of that weight.", "These states are calculated without spin–orbit coupling, which would split In 5p and Se 4p.", "The remaining notes are on the crystal's structure and ground state.", "The gap in r²SCAN+rVV10 is typically 20 to 30% too narrow, by our tests."], "caution": "Some of these results are doubtful; see the notes after them.", "values": {"filled_shells": {"Cd 4d": {"electrons_per_atom": 10.0, "centre_eV": -7.71, "lower_mark_eV": -7.8, "upper_mark_eV": -7.6}, "In 5s": {"electrons_per_atom": 1.0, "centre_eV": -5.68, "lower_mark_eV": -12.3, "upper_mark_eV": -3.7}, "In 5p": {"electrons_per_atom": 1.6, "centre_eV": null, "lower_mark_eV": null, "upper_mark_eV": -1.3}, "Se 4p": {"electrons_per_atom": 4.7, "centre_eV": -1.92, "lower_mark_eV": -4.6, "upper_mark_eV": -0.4}}, "shares_within_0.3_eV_of_the_valence_band_top_percent": {"Se 4p": 92, "In 5p": 2, "Cd 4d": 2, "the rest": 4}, "shares_within_0.3_eV_of_the_conduction_band_bottom_percent": {"In 5s": 37, "Se 4p": 33, "In 5p": 2, "the rest": 28}, "shares_of_the_highest_filled_state_percent": {"Se 4p": 92, "In 5p": 3, "Cd 4d": 2, "the rest": 3}, "shares_of_the_lowest_empty_state_percent": {"In 5s": 39, "Se 4p": 29, "the rest": 31}}, "structure": {"cell": {"a": 5.797, "c": 5.953}, "sites": [["Cd", "1a", 0, 0, 0], ["In", "2f", 0.5, 0, 0.5], ["Se", "4n", 0.2747, 0.2747, 0.2323]], "relaxed_in": "r²SCAN+rVV10", "starting_structure": "a calculated one from the Materials Project"}, "ground_state": {"method": "r²SCAN+rVV10", "program": "our DFT code", "energy_above_hull_meV_per_atom": 0, "magnetic_order": "none"}, "notes_on_the_results": {"notes": ["Part of In 5p lies far down, among the s bands, which pull its lower mark down to −12.3 eV, and can pull its centre too, which comes out at −4.83 eV, so neither is given as a value.", "At the conduction-band bottom the band is so light that few k-points lie near it, so the shares within 0.3 eV of it may be off by 10 points."]}, "run_times": {"this_property": ["Our DFT code, r²SCAN+rVV10 single point with density of states (7 atoms, 5×5×5 k-mesh, 10×10×10 k-mesh for the density of states): 20 s on 16 vCPUs (AMD EPYC)."]}}